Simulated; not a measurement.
{"material": "CaHf₀.₅Ge₀.₅O₃/NaTaO₃ on CaHf₀.₅Ge₀.₅O₃(001)", "family": "junctions of perovskite oxides", "design": {"substrate": "CaHf0.5Ge0.5O3", "face": "001", "first": "CaHf0.5Ge0.5O3", "second": "NaTaO3"}, "junction": "CaHf₀.₅Ge₀.₅O₃/NaTaO₃ on CaHf₀.₅Ge₀.₅O₃(001)", "structure": "perovskite", "substrate": "CaHf₀.₅Ge₀.₅O₃", "face": "(001)", "method": {"program": "dft", "version": "0.2.0 for most permittivities and relaxations of superlattices", "settings": "PAW at 520 eV. Each layer is relaxed in r²SCAN as a strained bulk crystal. Its band edges are those of a dielectric-dependent hybrid, which is PBE0 with its share of exact exchange set once to the inverse of the layer's electronic permittivity in r²SCAN. r²SCAN adds the shifts from a finer k-mesh and from spin–orbit coupling. The potentials at the atoms of an r²SCAN superlattice line up the two layers, whose middles are held while the interfaces relax, and the barriers are the mean of its two interfaces'."}, "check_against_measurements": {"summary": "The barrier for holes was compared with five measured junctions (Schafranek et al., 2011; Treske et al., 2015; Baniecki et al., 2017; Kim et al., 2019; Hoffmann et al., 2026), which are too few for a verdict. Two of the five are photoemission values that their authors think 0.3 and 0.4 eV too small, and two more junctions were left out since laboratories disagree. Its mean error was 0.58 eV in a value, more than the measured values' mean size of 0.34 eV, and 0.43 eV in a change between two junctions, which beats predicting no change (0.73 eV) only through one of the five. Two barriers calculated as 1.1 eV were measured as 0.16 and 0.30 eV, and one calculated as −0.54 eV as 0.15 eV. HSE06, which hadn't been chosen beforehand, did better on the same five, with 0.37 eV in a value and 0.16 eV in a change. The barrier for electrons did worse than predicting no change, with a mean error of 1.2 eV on six junctions, whose values were derived from valence offsets and gaps, or from tunnelling fits that their authors call underestimates (Kim et al., 2017 and 2019; Cho et al., 2021). Alloys and the gaps are unchecked.", "properties": {"barrier for holes": {"bar": "missed, with too few cases, an error in a change of 0.43 eV, against a bar of 0.35 and 0.73 for predicting no change, and an error in a value of 0.58 eV, against a bar of 0.17", "least_change_taken_as_resolved": "0.75 eV"}}, "failed": {"barrier for electrons": "an error in a change of 0.83 eV, against a bar of 0.13 and 0.27 for predicting no change"}}, "warnings": "An alloy is one small ordered cell, the interfaces are undoped, and the atoms don't vibrate. Whether a layer could be grown, or would relax its strain, separate or take another structure, is untested. Each bulk layer keeps a centre of inversion, so a ferroelectric is calculated unpolarised. The superlattice's free planes can polarise. In five junctions with a titanate, barring their moves in the plane changed the r²SCAN line-up by up to 0.05 eV. Relaxed in the DFT code's r²SCAN, eleven alloys' lattice constants lay from 0.1% below to 0.8% above the interpolated ones, so an alloy's strains can be out by that much. Two B cations in equal amounts are in rock-salt order, whose gap may be far from a random alloy's. The layers share an AO plane at one interface and a BO₂ plane at the other, and the barriers are the mean of the two. Those planes leave no charge even where the cations' valences differ, so any electron gas is left out.", "definitions": "The barrier for electrons is the second layer's conduction edge less the first's, and that for holes is the first's valence edge less the second's. Of the four methods, the last is the result, and the only one that the check against measurements speaks of. The substrate only sets the lattice in the plane. Strain is positive under tension, against a lattice that in an alloy is interpolated linearly between calculated ones.", "barriers_from_the_first_layer_into_the_second_eV": {"r²SCAN": {"electrons": -2.138, "holes": 0.186}, "HSE06": {"electrons": -2.23, "holes": 0.113}, "dielectric-dependent hybrid": {"electrons": -2.349, "holes": -0.122}, "that hybrid with spin–orbit coupling": {"electrons": -2.458, "holes": -0.112}}, "calculated_alignment": "straddling (type I)", "layers": [{"material": "CaHf₀.₅Ge₀.₅O₃", "is_an_ordered_model_of_an_alloy": true, "strains_along_the_cell_vectors_in_the_plane_percent": [0.0, 0.0], "principal_strains_in_the_plane_percent": [-0.0, -0.0], "strain_along_the_growth_percent": 0.08, "mean_bonds_A": {"Hf–O": 2.065, "Ge–O": 1.9}, "mean_B_O_B_angles_degrees": {"in the plane": 153.4, "across the plane": 153.4}, "electronic_permittivity_r2scan": 4.0, "share_of_exact_exchange": 0.25, "orbitals_of_the_edges_r2scan": {"valence": {"O 2p": 0.991}, "conduction": {"O 2s": 0.105, "O 2p": 0.139, "Hf 6s": 0.013, "Hf 5d": 0.468, "Ge 4s": 0.273}}, "gap_eV": {"r²SCAN": 5.16, "HSE06": 6.308, "dielectric-dependent hybrid": 7.066, "that hybrid with spin–orbit coupling": 7.057}, "structure_before_relaxing_A": {"symbols": ["O", "O", "O", "O", "O", "O", "O", "O", "O", "O", "O", "O", "Hf", "Ge", "Ge", "Hf", "Ca", "Ca", "Ca", "Ca"], "cell": [[5.456, 0.0, 0.0], [0.0, 5.456, 0.0], [0.0, 0.0, 7.716]], "positions": [[1.2276, 1.5004, -0.192899], [3.9556, 1.2276, 0.192899], [1.5004, 4.2284, -0.192899], [4.2284, 3.9556, 0.192899], [0.272802, 0.0, 1.929], [2.455198, 2.728, 1.929], [1.2276, 1.5004, 4.050899], [3.9556, 1.2276, 3.665101], [1.5004, 4.2284, 4.050899], [4.2284, 3.9556, 3.665101], [-0.272802, 0.0, 5.787], [3.000802, 2.728, 5.787], [0.0, 0.0, 0.0], [2.728, 2.728, 0.0], [0.0, 0.0, 3.858], [2.728, 2.728, 3.858], [2.728, 0.0, 1.929], [0.0, 2.728, 1.929], [2.728, 0.0, 5.787], [0.0, 2.728, 5.787]]}, "structure_after_relaxing_A": {"symbols": ["O", "O", "O", "O", "O", "O", "O", "O", "O", "O", "O", "O", "Hf", "Ge", "Ge", "Hf", "Ca", "Ca", "Ca", "Ca"], "cell": [[5.456, 0.0, 0.0], [0.0, 5.456, 0.0], [-0.040512, 0.0, 7.722337]], "positions": [[1.167249, 1.638291, 7.393761], [3.800025, 1.194645, 0.32674], [1.615463, 4.261355, 7.395597], [4.248239, 3.817709, 0.328576], [0.430978, 0.111895, 2.016122], [2.276765, 2.839895, 1.845047], [1.051769, 1.533355, 4.187908], [3.915505, 1.089709, 3.532593], [1.499983, 4.366291, 4.189744], [4.363719, 3.922645, 3.534429], [4.984509, -0.111895, 5.706215], [3.138722, 2.616105, 5.87729], [0.0, -0.0, -0.0], [2.728, 2.728, -0.0], [-0.020256, -0.0, 3.861168], [2.707744, 2.728, 3.861168], [2.763417, -0.212108, 1.914047], [-0.055673, 2.515892, 1.947122], [2.652071, 0.212108, 5.80829], [0.015161, 2.940108, 5.775215]]}}, {"material": "NaTaO₃", "is_an_ordered_model_of_an_alloy": false, "strains_along_the_cell_vectors_in_the_plane_percent": [-0.62, -0.62], "principal_strains_in_the_plane_percent": [-0.62, -0.62], "strain_along_the_growth_percent": 0.39, "mean_bonds_A": {"Ta–O": 1.978}, "mean_B_O_B_angles_degrees": {"in the plane": 155.1, "across the plane": 158.7}, "electronic_permittivity_r2scan": 4.75, "share_of_exact_exchange": 0.211, "orbitals_of_the_edges_r2scan": {"valence": {"O 2p": 0.992}, "conduction": {"O 2p": 0.016, "Ta 5d": 0.983}}, "gap_eV": {"r²SCAN": 3.208, "HSE06": 4.191, "dielectric-dependent hybrid": 4.596, "that hybrid with spin–orbit coupling": 4.487}, "structure_before_relaxing_A": {"symbols": ["O", "O", "O", "O", "O", "O", "O", "O", "O", "O", "O", "O", "Ta", "Ta", "Ta", "Ta", "Na", "Na", "Na", "Na"], "cell": [[5.456, 0.0, 0.0], [0.0, 5.456, 0.0], [0.0, 0.0, 7.793997]], "positions": [[1.2276, 1.5004, -0.194826], [3.9556, 1.2276, 0.194826], [1.5004, 4.2284, -0.194826], [4.2284, 3.9556, 0.194826], [0.272834, 0.0, 1.948499], [2.455166, 2.728, 1.948499], [1.2276, 1.5004, 4.091824], [3.9556, 1.2276, 3.702173], [1.5004, 4.2284, 4.091824], [4.2284, 3.9556, 3.702173], [-0.272834, 0.0, 5.845498], [3.000834, 2.728, 5.845498], [0.0, 0.0, 0.0], [2.728, 2.728, 0.0], [0.0, 0.0, 3.896999], [2.728, 2.728, 3.896999], [2.728, 0.0, 1.948499], [0.0, 2.728, 1.948499], [2.728, 0.0, 5.845498], [0.0, 2.728, 5.845498]]}, "structure_after_relaxing_A": {"symbols": ["O", "O", "O", "O", "O", "O", "O", "O", "O", "O", "O", "O", "Ta", "Ta", "Ta", "Ta", "Na", "Na", "Na", "Na"], "cell": [[5.456, 0.0, 0.0], [0.0, 5.456, 0.0], [0.0, 0.0, 7.79542]], "positions": [[1.124557, 1.601431, 7.534008], [3.852557, 1.126569, 0.261412], [1.603443, 4.329431, 7.534008], [4.331443, 3.854569, 0.261412], [0.357921, 0.079627, 1.948855], [2.370079, 2.807627, 1.948855], [1.124557, 1.601431, 4.159123], [3.852557, 1.126569, 3.636298], [1.603443, 4.329431, 4.159123], [4.331443, 3.854569, 3.636298], [5.098079, -0.079627, 5.846565], [3.085921, 2.648373, 5.846565], [0.0, 0.0, -0.0], [2.728, 2.728, -0.0], [0.0, 0.0, 3.89771], [2.728, 2.728, 3.89771], [2.737083, -0.135123, 1.948855], [-0.009083, 2.592877, 1.948855], [2.718917, 0.135123, 5.846565], [0.009083, 2.863123, 5.846565]]}}], "superlattice": {"thicknesses_A": {"CaHf₀.₅Ge₀.₅O₃": 21.2, "NaTaO₃": 25.3}, "atoms_held": [1, 3, 6, 8, 11, 14, 17, 20, 23, 26, 29, 31, 34, 36, 39, 42, 45, 48, 51, 53, 56, 59, 63, 66, 70, 73, 76, 79, 82, 85, 89, 92, 95, 98, 102, 105, 108, 111, 115, 118], "structure_before_relaxing_A": {"symbols": ["O", "O", "O", "O", "O", "O", "O", "O", "O", "O", "O", "O", "O", "O", "O", "O", "O", "O", "O", "O", "O", "O", "O", "O", "O", "O", "O", "O", "O", "O", "O", "O", "O", "Hf", "Hf", "Hf", "Ge", "Ge", "Ge", "Ge", "Ge", "Hf", "Hf", "Hf", "Ca", "Ca", "Ca", "Ca", "Ca", "Ca", "Ca", "Ca", "Ca", "Ca", "Ca", "O", "O", "O", "O", "O", "O", "O", "O", "O", "O", "O", "O", "O", "O", "O", "O", "O", "O", "O", "O", "O", "O", "O", "O", "O", "O", "O", "O", "O", "O", "O", "O", "O", "O", "O", "O", "O", "O", "O", "Ta", "Ta", "Ta", "Ta", "Ta", "Ta", "Ta", "Ta", "Ta", "Ta", "Ta", "Ta", "Ta", "Na", "Na", "Na", "Na", "Na", "Na", "Na", "Na", "Na", "Na", "Na", "Na", "Na"], "cell": [[5.456, 0.0, 0.0], [0.0, 5.456, 0.0], [-0.111408, 0.0, 46.571542]], "positions": [[1.096353, 1.638291, 46.242966], [1.167249, 1.638291, 7.393761], [1.126737, 1.638291, 15.116098], [3.759513, 1.194645, 8.049077], [3.719001, 1.194645, 15.771414], [1.544567, 4.261355, 46.244802], [1.615463, 4.261355, 7.395597], [1.574951, 4.261355, 15.117934], [4.207727, 3.817709, 8.050913], [4.167215, 3.817709, 15.77325], [0.430978, 0.111895, 2.016122], [0.390466, 0.111895, 9.738459], [0.349954, 0.111895, 17.460796], [2.276765, 2.839895, 1.845047], [2.236253, 2.839895, 9.567384], [2.195741, 2.839895, 17.289721], [1.051769, 1.533355, 4.187908], [1.011257, 1.533355, 11.910245], [0.970745, 1.533355, 19.632582], [3.915505, 1.089709, 3.532593], [3.874993, 1.089709, 11.25493], [3.834481, 1.089709, 18.977267], [1.499983, 4.366291, 4.189744], [1.459471, 4.366291, 11.912081], [1.418959, 4.366291, 19.634418], [4.363719, 3.922645, 3.534429], [4.323207, 3.922645, 11.256766], [4.282695, 3.922645, 18.979103], [4.984509, 5.344105, 5.706215], [4.943997, 5.344105, 13.428552], [3.138722, 2.616105, 5.87729], [3.09821, 2.616105, 13.599627], [3.057698, 2.616105, 21.321964], [0.0, 0.0, 0.0], [5.415488, 0.0, 7.722337], [5.374976, 0.0, 15.444674], [2.687488, 2.728, 7.722337], [2.646976, 2.728, 15.444674], [5.435744, 0.0, 3.861168], [5.395232, 0.0, 11.583505], [5.35472, 0.0, 19.305842], [2.707744, 2.728, 3.861168], [2.667232, 2.728, 11.583505], [2.62672, 2.728, 19.305842], [2.763417, 5.243892, 1.914047], [2.722905, 5.243892, 9.636384], [2.682393, 5.243892, 17.358721], [5.400327, 2.515892, 1.947122], [5.359815, 2.515892, 9.669459], [5.319303, 2.515892, 17.391796], [2.652071, 0.212108, 5.80829], [2.611559, 0.212108, 13.530627], [0.015161, 2.940108, 5.775215], [-0.025351, 2.940108, 13.497552], [5.390137, 2.940108, 21.219889], [1.013149, 1.601431, 22.92387], [1.013149, 1.601431, 30.71929], [1.013149, 1.601431, 38.51471], [3.741149, 1.126569, 23.446694], [3.741149, 1.126569, 31.242114], [3.741149, 1.126569, 39.037534], [3.852557, 1.126569, 0.261412], [1.492035, 4.329431, 22.92387], [1.492035, 4.329431, 30.71929], [1.492035, 4.329431, 38.51471], [4.220035, 3.854569, 23.446694], [4.220035, 3.854569, 31.242114], [4.220035, 3.854569, 39.037534], [4.331443, 3.854569, 0.261412], [0.246513, 0.079627, 25.134137], [0.246513, 0.079627, 32.929557], [0.246513, 0.079627, 40.724977], [2.258671, 2.807627, 25.134137], [2.258671, 2.807627, 32.929557], [2.258671, 2.807627, 40.724977], [1.013149, 1.601431, 27.344405], [1.013149, 1.601431, 35.139825], [1.013149, 1.601431, 42.935245], [3.741149, 1.126569, 26.82158], [3.741149, 1.126569, 34.617], [3.741149, 1.126569, 42.41242], [1.492035, 4.329431, 27.344405], [1.492035, 4.329431, 35.139825], [1.492035, 4.329431, 42.935245], [4.220035, 3.854569, 26.82158], [4.220035, 3.854569, 34.617], [4.220035, 3.854569, 42.41242], [4.986671, 5.376373, 21.236427], [4.986671, 5.376373, 29.031847], [4.986671, 5.376373, 36.827267], [4.986671, 5.376373, 44.622687], [2.974513, 2.648373, 29.031847], [2.974513, 2.648373, 36.827267], [2.974513, 2.648373, 44.622687], [5.344592, 0.0, 23.185282], [5.344592, 0.0, 30.980702], [5.344592, 0.0, 38.776122], [2.616592, 2.728, 23.185282], [2.616592, 2.728, 30.980702], [2.616592, 2.728, 38.776122], [2.728, 2.728, -0.0], [5.344592, 0.0, 27.082992], [5.344592, 0.0, 34.878412], [5.344592, 0.0, 42.673832], [2.616592, 2.728, 27.082992], [2.616592, 2.728, 34.878412], [2.616592, 2.728, 42.673832], [2.625675, 5.320877, 25.134137], [2.625675, 5.320877, 32.929557], [2.625675, 5.320877, 40.724977], [5.335509, 2.592877, 25.134137], [5.335509, 2.592877, 32.929557], [5.335509, 2.592877, 40.724977], [2.607509, 0.135123, 21.236427], [2.607509, 0.135123, 29.031847], [2.607509, 0.135123, 36.827267], [2.607509, 0.135123, 44.622687], [5.353675, 2.863123, 29.031847], [5.353675, 2.863123, 36.827267], [-0.102325, 2.863123, 44.622687]]}, "structure_after_relaxing_A": {"symbols": ["O", "O", "O", "O", "O", "O", "O", "O", "O", "O", "O", "O", "O", "O", "O", "O", "O", "O", "O", "O", "O", "O", "O", "O", "O", "O", "O", "O", "O", "O", "O", "O", "O", "Hf", "Hf", "Hf", "Ge", "Ge", "Ge", "Ge", "Ge", "Hf", "Hf", "Hf", "Ca", "Ca", "Ca", "Ca", "Ca", "Ca", "Ca", "Ca", "Ca", "Ca", "Ca", "O", "O", "O", "O", "O", "O", "O", "O", "O", "O", "O", "O", "O", "O", "O", "O", "O", "O", "O", "O", "O", "O", "O", "O", "O", "O", "O", "O", "O", "O", "O", "O", "O", "O", "O", "O", "O", "O", "O", "Ta", "Ta", "Ta", "Ta", "Ta", "Ta", "Ta", "Ta", "Ta", "Ta", "Ta", "Ta", "Ta", "Na", "Na", "Na", "Na", "Na", "Na", "Na", "Na", "Na", "Na", "Na", "Na", "Na"], "cell": [[5.456, 0.0, 0.0], [0.0, 5.456, 0.0], [-0.111408, 0.0, 46.571542]], "positions": [[0.933633, 1.771752, 46.308761], [1.167249, 1.638291, 7.393761], [1.126677, 1.635842, 15.112405], [3.759513, 1.194645, 8.049077], [3.716625, 1.191492, 15.770693], [1.658997, 4.460263, 46.30245], [1.615463, 4.261355, 7.395597], [1.573326, 4.257542, 15.114264], [4.207727, 3.817709, 8.050913], [4.163589, 3.816615, 15.777709], [0.452135, 0.130807, 2.029524], [0.390466, 0.111895, 9.738459], [0.349197, 0.094633, 17.456055], [2.244123, 2.876533, 1.904471], [2.236253, 2.839895, 9.567384], [2.196643, 2.832062, 17.285722], [1.061167, 1.537849, 4.216858], [1.011257, 1.533355, 11.910245], [0.935885, 1.535777, 19.608948], [3.924919, 1.112066, 3.546929], [3.874993, 1.089709, 11.25493], [3.856129, 1.109444, 18.9584], [1.502128, 4.375753, 4.224689], [1.459471, 4.366291, 11.912081], [1.3499, 4.312495, 19.629529], [4.360718, 3.936607, 3.54769], [4.323207, 3.922645, 11.256766], [4.243741, 3.944851, 19.02607], [4.978913, 5.349282, 5.712053], [4.943997, 5.344105, 13.428552], [3.147919, 2.619761, 5.897683], [3.09821, 2.616105, 13.599627], [3.047647, 2.607695, 21.317341], [0.013582, -0.006462, -0.023947], [5.415488, 0.0, 7.722337], [5.375173, 0.000457, 15.445464], [2.687488, 2.728, 7.722337], [2.645946, 2.725639, 15.441175], [5.44423, 0.006471, 3.869201], [5.395232, 0.0, 11.583505], [5.354516, 0.003903, 19.300503], [2.710175, 2.740401, 3.90142], [2.667232, 2.728, 11.583505], [2.594159, 2.699479, 19.293962], [2.771271, 5.25144, 1.965643], [2.722905, 5.243892, 9.636384], [2.685493, 5.237962, 17.367841], [5.40145, 2.49306, 1.988293], [5.359815, 2.515892, 9.669459], [5.305528, 2.525969, 17.408416], [2.654285, 0.219546, 5.828626], [2.611559, 0.212108, 13.530627], [0.017609, 2.947307, 5.791294], [-0.025351, 2.940108, 13.497552], [5.365188, 2.969324, 21.145084], [0.961843, 1.637837, 22.894125], [1.013149, 1.601431, 30.71929], [1.012251, 1.595948, 38.494483], [3.697454, 1.103265, 23.514123], [3.741149, 1.126569, 31.242114], [3.743239, 1.129335, 39.03544], [3.805382, 1.185981, 0.396409], [1.444792, 4.301803, 22.882789], [1.492035, 4.329431, 30.71929], [1.488159, 4.321615, 38.49565], [4.229429, 3.833612, 23.442662], [4.220035, 3.854569, 31.242114], [4.20734, 3.855694, 39.036974], [4.310811, 3.838823, 0.413772], [0.25612, 0.086802, 25.126548], [0.246513, 0.079627, 32.929557], [0.266644, 0.071925, 40.700803], [2.239543, 2.83342, 25.149206], [2.258671, 2.807627, 32.929557], [2.226104, 2.796, 40.704398], [1.014361, 1.613146, 27.345713], [1.013149, 1.601431, 35.139825], [1.034376, 1.561287, 42.926522], [3.747118, 1.145287, 26.818969], [3.741149, 1.126569, 34.617], [3.747806, 1.116998, 42.357694], [1.495285, 4.3429, 27.353646], [1.492035, 4.329431, 35.139825], [1.482673, 4.291657, 42.918128], [4.21512, 3.870286, 26.818943], [4.220035, 3.854569, 34.617], [4.212982, 3.832156, 42.349354], [4.938027, 5.383732, 21.247135], [4.988854, 5.383434, 29.029075], [4.986671, 5.376373, 36.827267], [4.931592, 5.326612, 44.552906], [2.980624, 2.652456, 29.034564], [2.974513, 2.648373, 36.827267], [3.011872, 2.618296, 44.591544], [5.308446, 0.040499, 23.155685], [5.344592, 0.0, 30.980702], [5.345209, -0.010094, 38.77654], [2.619936, 2.742646, 23.21358], [2.616592, 2.728, 30.980702], [2.609852, 2.718338, 38.758758], [2.70166, 2.744214, -0.075487], [5.347185, 0.004929, 27.071001], [5.344592, 0.0, 34.878412], [5.334297, -0.01627, 42.661386], [2.61415, 2.733567, 27.096993], [2.616592, 2.728, 34.878412], [2.615403, 2.716772, 42.621856], [2.610632, 5.319887, 25.182214], [2.625675, 5.320877, 32.929557], [2.625103, 5.304123, 40.694086], [5.335239, 2.604732, 25.160321], [5.335509, 2.592877, 32.929557], [5.325006, 2.565976, 40.690701], [2.571621, 0.135492, 21.154542], [2.611461, 0.137154, 29.040499], [2.607509, 0.135123, 36.827267], [2.610995, 0.143777, 44.51797], [5.353295, 2.868621, 29.037002], [5.353675, 2.863123, 36.827267], [-0.111397, 2.857412, 44.518301]]}}, "run_times": ["r²SCAN relaxation of a strained layer in the DFT code, 4 runs (20 atoms): 35 to 101 s each on 16 vCPUs (Intel Xeon).", "r²SCAN bands and permittivity of a strained layer in the DFT code, 2 runs (20 atoms): 78 to 132 s each on 16 vCPUs (Intel Xeon).", "r²SCAN, HSE06, dielectric-dependent hybrid and spin–orbit levels of a strained layer in the DFT code, 2 runs (20 atoms): 155 to 280 s each on 16 vCPUs (Intel Xeon).", "r²SCAN relaxation of the superlattice (120 atoms): 450 s on 16 vCPUs (Intel Xeon)."]}